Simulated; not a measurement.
{"formula": "Sc2InIrO8", "space_group": "Cmmm", "property": "magnetic ground state among collinear orders", "method": {"name": "r²SCAN", "program": "The DFT code, and the DFT code for spin–orbit coupling, in r²SCAN's locally collinear form", "known_error": "On oxides and halides that come out as metals without a U in our tests, it told rightly whether a magnet has a net moment or is an antiferromagnet in 25 of 44, and gave moments to 32 of 38 that have no magnetic order. Its competing phases and elements may have used any of our builds. Put on one zero, their energies agreed within 0.13 meV per atom in nine of ten, but about one magnetic run in fifty ended in another state."}, "notes": ["The moments are spins alone, and a site's is that within a sphere whose radius is about 0.4 of its atom's shortest bond. That holds only a third to three quarters of a 4d or 5d ion's spin.", "A label such as O1 counts that element's sites, in the structure's order.", "The values with spin–orbit coupling rest on a further run, with no atom moved and the spins started along c. All the others leave it out.", "The polarisation is averaged over about 0.1 eV.", "Without a U, r²SCAN can turn an insulating oxide or halide with moments into a metal.", "The magnetic orders were compared without spin–orbit coupling, which is strong on Ir, and can change which is lowest.", "r²SCAN can give a metal moments that are too large, or that the real one lacks, and can choose the wrong order."], "caution": "Some of these results are doubtful; see the notes after them.", "values": {"magnetic_order": "ferromagnetic", "kind_of_order_is_decided_in_this_method": false, "net_moment_μB_per_formula_unit": 2.0, "magnetisation_T": 0.16, "site_moments_μB": {"Ir": 0.74, "O1": 0.06, "O3": 0.15}, "spin_polarisation_at_fermi_level_percent": 97, "with_spin_orbit": {"sizes_of_spin_moments_μB": {"Ir": 0.63}, "net_spin_moment_μB_per_formula_unit": 1.72}, "without_it_on_the_same_k_points": {"sizes_of_spin_moments_μB": {"Ir": 0.75}, "net_spin_moment_μB_per_formula_unit": 2.0}, "list_of_orders": [{"order": "parallel spins", "energy_meV_per_magnetic_atom": 0}, {"order": "spins opposed in none of the Ir–Ir pairs at 4.74 Å and all at 6.45 Å", "energy_meV_per_magnetic_atom": 3.4}, {"order": "spins opposed in 1/4 of the Ir–Ir pairs at 4.74 Å and none at 6.45 Å", "energy_meV_per_magnetic_atom": 8.5}, {"order": "spins opposed in half of the Ir–Ir pairs at 4.74 Å and none at 6.45 Å", "energy_meV_per_magnetic_atom": 26}, {"order": "spins opposed in all of the Ir–Ir pairs at 4.74 Å and none at 6.45 Å", "energy_meV_per_magnetic_atom": 37}]}, "structure": {"cell": {"a": 6.609, "b": 6.791, "c": 6.448}, "sites": [["Sc", "4k", 0, 0, 0.2452], ["In", "2b", 0.5, 0, 0], ["Ir", "2c", 0.5, 0, 0.5], ["O", "4g", 0.1928, 0, 0], ["O", "4h", 0.2137, 0, 0.5], ["O", "8n", 0, 0.3088, 0.2858]], "relaxed_in": "r²SCAN", "starting_structure": "a calculated one from the Alexandria database"}, "ground_state": {"method": "r²SCAN", "program": "The DFT code, and the DFT code for spin–orbit coupling, in r²SCAN's locally collinear form", "energy_above_hull_meV_per_atom": 93}, "notes_on_the_results": {"notes": ["By their coarse meshes of k-points, the list's energies can be several meV off.", "The magnetic order is undecided, since the lowest states are too close to rank with confidence. One of them has opposed spins and no net moment, and the values are for another.", "This is the lowest state found from eight collinear starts. The list's distances and energies, per Ir, are from rougher runs with fewer k-points, on the structure relaxed from parallel spins. With the full k-points, and relaxed only where that promised a gain, the best other state lies 3.4 meV per Ir higher. The list leaves out further states, from +26 up.", "The minority spin has a gap of 0.43 eV, with the Fermi level within 0.05 eV of its upper edge.", "Spin–orbit coupling takes the ground state's density of states at the Fermi level from 0.16 to 0.21 per eV per atom.", "With spin–orbit coupling, Ir's spin density can point many ways within each atom, and r²SCAN has no unique form for that. The run with it takes the locally collinear form, which follows the spin's direction at each point. The gap and Ir's spin can depend strongly on that choice, and on the code. The projected form, which is the DFT code's default and takes only the spin along one axis, tends to give narrower gaps, and the multicollinear form wider ones. None is known to be the most accurate.", "The integral of the spin density's size, whatever its direction, is 1.92 μB per formula unit with the coupling and 2.10 without it."]}}